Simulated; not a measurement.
{"formula": "LaNiN3", "space_group": "Cmmm", "property": "orbital make-up of the electronic states", "method": {"name": "r²SCAN, with Löwdin's projections of the states", "program": "our DFT code", "known_error": "In our tests on 61 crystals, our DFT code and VASP agreed within 0.05 eV on a centre and 1 point on a share nine times in ten, but another choice of orbitals often changes a share by 10 to 60% of itself, and typically moves a centre by 0.1 eV, or by 0.3 for an early metal's d and 0.7 for a metal's p."}, "notes": ["Our DFT code projects the states on free atoms' orbitals, made orthogonal by Löwdin's method, and our own script averages over energy, so counts and shares are approximate.", "A shell's centre is the mean energy of the middle 80% of its filled states, over all its element's atoms, and its marks are the means around their 10% and 90% points. Its count includes its share of the bonds, so a formally empty shell has one too.", "What a shell has below the lowest energy that is counted, as in the 2s bands of N, O and F, is left out, so its count can be short.", "Energies are from the Fermi level, and states are counted down to −12 eV. A shell may have gaps between its marks, so its centre is a mean and needn't be a level. Weight in a distant band can pull a mark far out, and the centre too.", "Densities of states are of both spins, and are converged to about 5%, except beside narrow peaks and in dips. Those at the Fermi level are averaged over about 0.1 eV, so beside a steep edge they take in its tail.", "The rest of the states lies in shells that aren't named, such as most elements' outer s, or in no orbital, as between the atoms. Most metals' empty p shells aren't projected on, so their neighbours' counts and shares take in part of that weight.", "The d shell of La is wide enough to take in part of the neighbours' states, so its weight in the filled states and at the Fermi level can be too high.", "The f shell of La is empty in the free atom, so its count is mixed in from other states, and its weight in the filled states and at the Fermi level depends much on the projection."], "caution": "The crystal's structure or ground state is in some doubt; see the notes after the results.", "structure": {"cell": {"a": 5.642, "b": 13.437, "c": 3.45}, "sites": [["La", "4i", 0, 0.1619, 0], ["Ni", "4j", 0, 0.3572, 0.5], ["N", "4f", 0.25, 0.25, 0.5], ["N", "8q", 0.2304, 0.4548, 0.5]], "relaxed_in": "r²SCAN", "starting_structure": "a calculated one from the Alexandria database"}, "values": {"filled_shells": {"La 5d": {"electrons_per_atom": 1.5, "centre_eV": -3.03, "lower_mark_eV": -7.2, "upper_mark_eV": -1.0}, "La 4f": {"electrons_per_atom": 0.2, "centre_eV": -2.11, "lower_mark_eV": -5.5, "upper_mark_eV": -0.5}, "Ni 3d": {"electrons_per_atom": 8.5, "centre_eV": -2.42, "lower_mark_eV": -4.6, "upper_mark_eV": -1.1}, "N 2p": {"electrons_per_atom": 3.6, "centre_eV": -5.03, "lower_mark_eV": -8.6, "upper_mark_eV": -1.1}}, "states_at_the_fermi_level_per_eV_per_atom": 0.12, "mean_states_per_eV_per_atom_in_ranges_from_the_fermi_level": {"−1.5 to 0 eV": 0.56, "−0.3 to 0 eV": 0.3, "0 to 0.3 eV": 0.24, "0 to 1.5 eV": 0.4}, "shares_at_the_fermi_level_percent": {"N 2p": 50, "Ni 3d": 29, "La 5d": 9, "La 4f": 3, "the rest": 9}, "states_at_the_fermi_level_per_eV_per_atom_of_its_element": {"La 5d": 0.052, "La 4f": 0.02, "Ni 3d": 0.17, "N 2p": 0.1}}, "ground_state": {"method": "r²SCAN", "program": "our DFT code", "energy_above_hull_meV_per_atom": 36, "magnetic_order": "none"}, "notes_on_the_results": {"notes": ["Within 1.5 eV of the Fermi level the density of states, per eV and atom and averaged over about 0.1 eV, is highest (1.20) at −1.35 eV. It stays above half of that from −2.88 to −0.98 eV, which reaches beyond those 1.5 eV. Within 1.5 eV of the Fermi level it is lowest (0.10) at +0.05 eV.", "The remaining notes are on the crystal's structure and ground state.", "The ground state's bands, in r²SCAN, touch or overlap only slightly, and that functional can close a real gap."]}, "run_times": {"this_property": ["Our DFT code, r²SCAN single point with density of states (10 atoms, 490 k-points, 3,211-point k-mesh for the density of states): 17 s on 16 vCPUs (AMD EPYC)."]}}